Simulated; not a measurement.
{"formula": "La6BiSb3As2", "space_group": "C2/m", "property": "Mössbauer parameters", "of": {"nucleus": "121Sb"}, "method": {"name": "r²SCAN+rVV10", "program": "dft", "known_error": "In our tests its isomer shifts missed 16 measured ones by 0.5 mm/s on average, and its quadrupole couplings missed 83 measured ones of various elements, three of them Sb's, by 10% in the median."}, "notes": ["The parameters are for atoms at rest. Velocities are for the γ ray of 37.13 keV. The coupling is eQVzz, for the ground level's tabulated quadrupole moment Q of −543 mb (Stone, IAEA, INDC(NDS)-0833, 2021). A site's number counts its element's sites in the structure's order.", "The isomer shift is against InSb, from the density at the nucleus by a straight line that is fitted to the measured shifts of 16 sites. In our tests that line put InSb itself at +0.47 mm/s, and not at zero. How well it ranks similar crystals hasn't been tested.", "Spin–orbit coupling is left out, which can move the gradients at and beside Bi and Sb. In our tests it moved some heavy elements' by next to nothing, and Bi's in Bi₂Se₃ by over half."], "values": {"sites": {"Sb1": {"isomer_shift_mm_per_s": 1.02, "quadrupole_coupling_mm_per_s": -0.89, "Vzz_1e21_V_per_m2": 2.04, "asymmetry": 0.0, "Vzz_axis": "towards a neighbouring La"}, "Sb2": {"isomer_shift_mm_per_s": 1.03, "quadrupole_coupling_mm_per_s": 0.54, "Vzz_1e21_V_per_m2": -1.24, "asymmetry": 0.05, "Vzz_axis": "towards a neighbouring La"}}, "mean_isomer_shift_mm_per_s": 1.03}, "structure": {"cell": {"a": 19.809, "b": 4.539, "c": 9.113, "beta": 103.31}, "sites": [["La", "4i", 0.1694, 0, 0.0952], ["La", "4i", 0.1704, 0, 0.5755], ["La", "4i", 0.4949, 0, 0.7438], ["Bi", "2a", 0, 0, 0], ["Sb", "2c", 0, 0, 0.5], ["Sb", "4i", 0.3354, 0, 0.1682], ["As", "4i", 0.3318, 0, 0.6643]], "relaxed_in": "r²SCAN+rVV10", "starting_structure": "a calculated one from the Alexandria database"}, "ground_state": {"method": "r²SCAN+rVV10", "program": "dft", "energy_above_hull_meV_per_atom": 23, "magnetic_order": "none"}, "notes_on_the_results": {"notes": ["By Löwdin's projections, Sb1's valence shell holds 1.53 s and 3.90 p electrons, of which the p orbital along the axis of Vzz holds 1.31 electrons, and the two across it 1.29 each on average; Sb2's valence shell holds 1.55 s and 3.91 p electrons, of which the p orbital along the axis of Vzz holds 1.30 electrons, and the two across it 1.31 each on average. These counts move charge from anions to cations, so they compare only between sites with like neighbours, and to about 0.03 electron. In our tests an imbalance of under 0.2 electron followed the gradient poorly. In a few test crystals an s electron was worth about −19 mm/s of shift, and a p electron +1.", "The remaining notes are on the crystal's structure and ground state.", "Spin–orbit coupling takes the ground state's density of states at the Fermi level from 0.07 to 0.10 per eV per atom."]}, "run_times": {"this_property": ["r²SCAN+rVV10 single point with electric field gradients, 2 runs (12 atoms): 22 s (240 k-points) and 36 s (525 k-points) on 16 vCPUs (AMD EPYC).", "r²SCAN+rVV10 single point (12 atoms, 240 k-points): 32 s on 16 vCPUs (AMD EPYC).", "Together these used 24 vCPU-minutes."]}}